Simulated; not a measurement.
{"material": "amorphous SiO₂/largely crystalline HfO₂ with an oxide layer of P, at 3.6×10¹⁴ cations/cm²", "family": "thinner and thicker dipole layers between amorphous silica and largely crystalline hafnia", "design": {"dopant": "P", "codopant": null, "share": 50, "cations": 4}, "added_cations_1e14_per_cm2": {"P": 3.63}, "method": "Learned potentials made this structure. NEP89 quenched the two films, and PET-MAD relaxed them, and then, with every mass set to 25 u, melted the middle of the stack at 5000 K, held it at 3200 K for 4.5 ps, cooled it to 1400 K in 9 ps and then to 100 K, and relaxed it. r²SCAN at 500 eV (PAW, Γ point, dipole correction) then relaxed it for up to 12 steps, towards 0.12 eV/Å. Atoms tagged 0 stayed where the potentials put them, and those tagged 2 moved as one body. The undoped stacks' and crystalline oxides' values were calculated beforehand in the DFT code, with the same PAW files. A threshold shift is the vacuum step of a blank, which is the same stack with a layer of HfO₂, less this stack's. In trials with P alone, at eight cations a cell, no chain of bonds joined the silica to the hafnia in 3 of 16 cells. The shift of such a cell is that of two separate faces with the oxide between them, and not of a bonded gate stack. The blank's layer has as many cations as this one. What HSE06 adds to the blank is taken from a blank with eight. No cell was tested for whether bonds still join the silica to the hafnia.", "check_against_measurements": "At this dose the method failed its check. With La, Al and Y, mean shifts from the blank were 0.165 V off, where predicting no shift gives 0.166, though the three came out in the measured order. From the stack with no layer, which wasn't the check's zero, they were 0.05 V off. The measured values were interpolated or scaled from other doses, and the other elements and quantities are unchecked at this one. No measured shift was compared for P.", "limits": "There is no silicon channel, gate metal or fixed charge, and the layer was put at the interface by hand. The potentials have no explicit long-range electrostatics. PET-MAD's energies favour large dipoles more than r²SCAN's do, so it probably exaggerates differences between layers. The slab's free faces can set its gap. The melt's height is fixed by an assumed volume for each oxide, which the added thickness mostly repeats.", "note": "This is one small glass. Its step scatters from glass to glass by 0.6 to 1.2 V, depending on the layer, so only the mean of many is a prediction. A state's shares are as the DFT code divides it among the atoms, and another division would give other shares.", "zero_of_the_shifts": "The blank only adds HfO₂ to HfO₂, which should shift nothing, yet its vacuum step lies 0.21 ± 0.05 V from that of the stack with no layer, for an unknown cause. So the zero of these shifts is unsure by about that much, and those from the blank were mostly more negative than the measured ones.", "threshold_shift_of_all_cells_V": {"mean": -0.43, "standard_error": 0.091, "cells": 123, "mean_from_the_stack_with_no_layer": -0.207}, "r2SCAN": {"vacuum_step_hafnia_less_silica_eV": -0.747, "slab_gap_eV": 3.926, "highest_filled_state_shares": {"O": 0.95, "Si": 0.0, "Hf": 0.05, "P": 0.0}, "lowest_empty_state_shares": {"O": 0.4, "Si": 0.0, "Hf": 0.6, "P": 0.0}, "threshold_shift_V": -0.608, "largest_force_left_eV_per_angstrom": 0.108, "dopants": {"P": {"effective_coordination_number": 3.92, "oxygen_bond_angstrom": 1.537, "share_of_its_oxygens_on_Si": 0.27, "share_of_its_oxygens_on_Hf": 0.6}}, "Si_O_Si_bridges": 44, "oxygens_on_one_Si": 8, "O_O_bonds": 0}, "structure_from_the_learned_potentials": {"cell_angstrom": [10.5, 10.5, 29.0], "elements": "O O O O O O Si Si O Si Si O Si Si O O O Si O O O O O Si O Si O O O O O O Si O O Si Si Si O Si O O O O Si O O O Si O O Si Si Si O Si O O O Si O Si O O O Si O O O Si O O O Hf O Hf O O Hf O O O O O Hf Hf O O O O O O Hf O Hf O O O O Hf O O O O O O Hf Hf Hf Hf O O Hf O O O Hf Hf O O O Hf O O O Hf Hf Hf O Hf O O O Hf Hf O O Hf O O O O O Hf O P O O P O O O O O P O O P", "tags": "01001011010111000000111110000110010111011001010100001110001000111111111121122112221212221211211211112221111212112222212221212222212112111211211111111111111111", "positions_angstrom": [[6.141, 8.973, 7.627], [10.203, 3.611, 12.332], [9.391, 1.949, 9.387], [10.166, 5.298, 6.581], [0.831, 7.684, 10.192], [6.963, 2.756, 8.74], [8.326, 3.194, 9.522], [3.785, 9.722, 13.515], [1.742, 6.793, 5.809], [4.668, 8.842, 10.777], [8.683, 5.002, 7.187], [9.034, 0.309, 11.399], [8.62, 3.554, 12.575], [2.436, 10.275, 16.522], [5.403, 3.307, 6.782], [3.148, 7.397, 7.986], [1.824, 9.548, 8.31], [3.17, 6.574, 6.581], [3.683, 3.306, 8.76], [4.172, 9.455, 9.376], [6.141, 9.313, 11.351], [8.227, 2.436, 13.739], [9.048, 6.725, 11.347], [3.325, 3.541, 10.334], [4.692, 7.258, 10.52], [0.199, 6.823, 6.331], [8.494, 9.266, 6.903], [4.538, 7.1, 5.853], [6.724, 8.22, 5.332], [3.701, 2.298, 11.333], [2.167, 3.486, 13.032], [7.877, 6.436, 6.966], [0.592, 8.653, 8.897], [1.753, 3.95, 10.557], [10.077, 9.801, 9.38], [9.048, 0.422, 9.807], [0.095, 7.2, 11.556], [6.67, 8.982, 12.864], [7.638, 0.006, 9.141], [7.673, 6.23, 12.061], [5.475, 9.567, 13.87], [3.407, 5.007, 6.833], [8.854, 4.558, 8.761], [0.933, 5.924, 12.177], [5.357, 8.448, 6.27], [8.024, 4.984, 13.046], [4.016, 9.436, 6.612], [3.085, 8.586, 14.42], [8.147, 7.855, 6.121], [7.968, 3.675, 6.502], [6.979, 1.038, 6.794], [7.304, 10.127, 7.615], [3.378, 2.381, 12.941], [5.254, 5.793, 10.226], [8.085, 9.619, 13.337], [4.506, 4.257, 7.748], [0.11, 7.644, 7.733], [5.345, 5.358, 8.662], [6.908, 7.372, 12.928], [3.329, 9.028, 8.061], [9.567, 7.525, 5.353], [6.842, 2.643, 7.13], [7.981, 3.249, 11.113], [0.043, 0.474, 13.383], [3.646, 9.234, 11.961], [9.528, 9.92, 12.642], [4.229, 4.76, 10.913], [1.204, 10.448, 15.429], [6.729, 5.719, 10.86], [1.142, 4.284, 12.044], [10.408, 8.568, 12.452], [3.307, 0.821, 13.438], [10.325, 3.591, 23.666], [3.447, 7.21, 15.948], [5.371, 10.034, 18.115], [10.324, 10.282, 22.141], [5.074, 9.163, 21.854], [8.036, 2.878, 18.807], [4.999, 0.928, 19.45], [5.073, 6.441, 21.654], [5.074, 3.912, 21.844], [6.822, 3.592, 23.664], [2.365, 8.725, 17.081], [8.574, 9.167, 21.848], [4.76, 6.553, 19.469], [6.824, 5.03, 22.134], [10.326, 6.398, 23.606], [10.322, 1.148, 23.618], [10.318, 2.423, 19.562], [1.573, 9.162, 21.849], [10.204, 5.088, 19.981], [3.123, 10.424, 20.005], [1.573, 7.689, 23.238], [2.948, 7.7, 19.509], [3.692, 3.827, 18.183], [8.575, 3.916, 21.852], [9.306, 0.852, 15.4], [3.615, 3.43, 16.176], [8.201, 8.338, 18.664], [1.451, 9.1, 19.02], [5.081, 1.19, 21.657], [8.574, 6.444, 21.652], [3.321, 8.838, 23.668], [5.422, 2.481, 18.115], [6.844, 0.375, 20.113], [0.263, 7.58, 19.52], [6.839, 3.849, 17.5], [1.574, 2.442, 23.243], [8.664, 6.597, 19.479], [5.073, 7.691, 23.241], [4.524, 3.168, 13.843], [0.419, 5.619, 17.609], [10.326, 5.028, 22.135], [3.324, 6.395, 23.61], [1.578, 6.439, 21.652], [10.322, 8.839, 23.665], [3.324, 10.276, 22.14], [5.825, 9.833, 16.277], [6.823, 6.398, 23.609], [6.824, 8.84, 23.667], [8.575, 1.196, 21.657], [1.68, 1.672, 19.588], [1.576, 3.909, 21.848], [5.135, 7.933, 16.362], [3.325, 3.589, 23.665], [3.325, 5.028, 22.135], [8.573, 7.694, 23.236], [5.075, 2.444, 23.239], [3.326, 1.147, 23.609], [8.686, 1.172, 19.576], [1.57, 1.189, 21.66], [6.754, 6.235, 19.986], [8.307, 5.257, 17.988], [6.824, 10.282, 22.142], [10.015, 3.994, 18.225], [0.076, 10.434, 19.967], [3.89, 0.129, 15.959], [8.574, 2.444, 23.243], [5.378, 5.078, 18.202], [1.66, 3.567, 18.47], [6.828, 1.149, 23.617], [3.535, 2.435, 19.691], [3.106, 5.987, 17.61], [1.57, 6.045, 19.182], [0.723, 2.414, 15.01], [4.519, 4.086, 15.126], [7.792, 9.003, 16.316], [1.869, 0.564, 17.855], [8.752, 9.224, 17.498], [8.447, 3.075, 16.195], [10.241, 9.02, 17.366], [4.003, 5.508, 14.837], [5.971, 4.113, 15.607], [8.498, 0.206, 17.886], [0.3, 1.032, 14.822], [6.865, 1.186, 15.51], [3.425, 5.135, 19.998], [8.143, 1.924, 15.234]]}, "structure_after_r2SCAN": {"cell_angstrom": [10.5, 10.5, 29.0], "elements": "O O O O O O Si Si O Si Si O Si Si O O O Si O O O O O Si O Si O O O O O O Si O O Si Si Si O Si O O O O Si O O O Si O O Si Si Si O Si O O O Si O Si O O O Si O O O Si O O O Hf O Hf O O Hf O O O O O Hf Hf O O O O O O Hf O Hf O O O O Hf O O O O O O Hf Hf Hf Hf O O Hf O O O Hf Hf O O O Hf O O O Hf Hf Hf O Hf O O O Hf Hf O O Hf O O O O O Hf O P O O P O O O O O P O O P", "tags": "01001011010111000000111110000110010111011001010100001110001000111111111121122112221212221211211211112221111212112222212221212222212112111211211111111111111111", "positions_angstrom": [[6.141, 8.973, 7.627], [10.184, 3.668, 12.252], [9.391, 1.949, 9.387], [10.166, 5.298, 6.581], [0.836, 7.701, 10.195], [6.963, 2.756, 8.74], [8.326, 3.193, 9.518], [3.773, 9.815, 13.485], [1.742, 6.793, 5.809], [4.666, 8.861, 10.781], [8.683, 5.002, 7.187], [9.019, 0.327, 11.388], [8.606, 3.615, 12.53], [2.428, 10.439, 16.482], [5.403, 3.307, 6.782], [3.148, 7.397, 7.986], [1.824, 9.548, 8.31], [3.17, 6.574, 6.581], [3.683, 3.306, 8.76], [4.172, 9.455, 9.376], [6.145, 9.326, 11.336], [8.204, 2.494, 13.672], [9.033, 6.816, 11.337], [3.314, 3.581, 10.327], [4.66, 7.276, 10.521], [0.199, 6.823, 6.331], [8.494, 9.266, 6.903], [4.538, 7.1, 5.853], [6.724, 8.22, 5.332], [3.676, 2.345, 11.326], [2.144, 3.561, 13.005], [7.877, 6.436, 6.966], [0.592, 8.653, 8.897], [1.749, 4.03, 10.53], [10.077, 9.801, 9.38], [9.049, 0.422, 9.804], [0.085, 7.258, 11.566], [6.661, 9.032, 12.86], [7.638, 0.006, 9.141], [7.665, 6.301, 12.05], [5.463, 9.645, 13.842], [3.407, 5.007, 6.833], [8.854, 4.558, 8.761], [0.908, 5.982, 12.19], [5.357, 8.448, 6.27], [8.028, 5.045, 13.011], [4.016, 9.436, 6.612], [3.054, 8.692, 14.38], [8.147, 7.855, 6.121], [7.968, 3.675, 6.502], [6.979, 1.038, 6.794], [7.304, 10.127, 7.615], [3.36, 2.465, 12.93], [5.251, 5.823, 10.224], [8.075, 9.667, 13.334], [4.506, 4.257, 7.748], [0.11, 7.644, 7.733], [5.345, 5.358, 8.662], [6.894, 7.422, 12.937], [3.329, 9.028, 8.061], [9.567, 7.525, 5.353], [6.842, 2.643, 7.13], [7.946, 3.28, 11.088], [0.018, 0.552, 13.354], [3.644, 9.308, 11.938], [9.518, 9.967, 12.646], [4.237, 4.784, 10.906], [1.199, 10.603, 15.39], [6.734, 5.793, 10.838], [1.126, 4.351, 12.017], [10.418, 8.628, 12.458], [3.295, 0.907, 13.414], [10.316, 3.799, 23.612], [3.42, 7.347, 15.914], [5.361, 10.231, 18.065], [10.315, 10.49, 22.086], [5.065, 9.371, 21.799], [8.043, 3.052, 18.72], [4.995, 1.129, 19.401], [5.064, 6.649, 21.6], [5.066, 4.12, 21.79], [6.813, 3.8, 23.609], [2.364, 8.893, 17.039], [8.565, 9.375, 21.793], [4.75, 6.748, 19.402], [6.815, 5.238, 22.08], [10.317, 6.606, 23.551], [10.313, 1.356, 23.563], [10.304, 2.621, 19.529], [1.564, 9.37, 21.794], [10.192, 5.294, 19.934], [3.111, 10.62, 19.949], [1.564, 7.897, 23.183], [2.957, 7.893, 19.454], [3.695, 4.006, 18.152], [8.566, 4.124, 21.797], [9.293, 0.986, 15.368], [3.577, 3.596, 16.144], [8.203, 8.544, 18.609], [1.465, 9.288, 18.984], [5.073, 1.398, 21.602], [8.565, 6.652, 21.597], [3.312, 9.046, 23.614], [5.429, 2.674, 18.073], [6.839, 0.578, 20.052], [0.27, 7.777, 19.454], [6.837, 4.045, 17.439], [1.565, 2.65, 23.188], [8.663, 6.803, 19.422], [5.064, 7.899, 23.186], [4.492, 3.282, 13.82], [0.421, 5.807, 17.564], [10.317, 5.236, 22.08], [3.316, 6.603, 23.555], [1.569, 6.647, 21.597], [10.313, 9.047, 23.61], [3.315, 10.484, 22.085], [5.803, 9.961, 16.242], [6.814, 6.606, 23.554], [6.815, 9.048, 23.612], [8.566, 1.404, 21.602], [1.666, 1.868, 19.54], [1.567, 4.117, 21.793], [5.107, 8.064, 16.346], [3.316, 3.797, 23.61], [3.316, 5.236, 22.08], [8.564, 7.902, 23.182], [5.066, 2.652, 23.184], [3.318, 1.355, 23.555], [8.682, 1.36, 19.515], [1.561, 1.397, 21.605], [6.745, 6.491, 19.903], [8.303, 5.441, 17.948], [6.815, 10.49, 22.087], [10.01, 4.187, 18.196], [0.075, 10.634, 19.905], [3.88, 0.273, 15.902], [8.565, 2.652, 23.189], [5.378, 5.252, 18.171], [1.655, 3.758, 18.443], [6.819, 1.357, 23.562], [3.525, 2.62, 19.651], [3.118, 6.158, 17.585], [1.57, 6.228, 19.137], [0.696, 2.544, 14.909], [4.479, 4.233, 15.083], [7.775, 9.173, 16.264], [1.866, 0.752, 17.799], [8.749, 9.411, 17.432], [8.396, 3.219, 16.096], [10.226, 9.195, 17.265], [3.96, 5.646, 14.769], [5.931, 4.275, 15.557], [8.508, 0.396, 17.818], [0.275, 1.157, 14.774], [6.836, 1.296, 15.446], [3.418, 5.321, 19.952], [8.112, 2.038, 15.181]]}, "run_times": ["melt and quench of 2 cells with the learned potential PET-MAD, 64 runs (158 atoms): 2,179 to 6,415 s each on 4 vCPUs (AMD EPYC, Intel Xeon).", "r²SCAN relaxation, 128 runs (158 atoms): 103 to 735 s each on 16 vCPUs (AMD EPYC, Intel Xeon).", "HSE06 single point, 4 runs (158 atoms): 361 to 470 s each on 16 vCPUs (AMD EPYC)."]}